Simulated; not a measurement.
{"formula": "BaCu2SnSe3S", "space_group": "P1", "property": "refractive index and optical absorption", "method": {"name": "r²SCAN+rVV10 by independent particles, moved to HSE06's gap, without excitons, local fields, phonons or spin–orbit coupling", "program": "dft", "known_error": "In our tests on 54 crystals with direct gaps over 1.2 eV, it missed the refractive index measured below the gap by 3% on average, while Abbe numbers were about a quarter too high, and absorption near the edge was often only half the measured."}, "notes": ["The onsets share the error of HSE06's gap. In our tests on 80 compounds of Cu or Ag, HSE06 missed the measured gap by 0.35 eV on average, and was usually too narrow.", "The remaining notes are on the crystal's structure and ground state.", "r²SCAN+rVV10 puts Cu's and Ag's filled d levels too high, so such a compound's gap is typically 0.6 to 1.1 eV too narrow, and can close."], "caution": "Some of these results are doubtful; see the notes after them.", "values": {"refractive_index_at_long_wavelengths": 2.68, "electronic_permittivity": 7.16, "refractive_index_at_589_nm": 3.18, "refractive_index_at_589_nm_by_polarisation": {"at 35° from a": 2.72, "at 41° from b": 3.23, "at 9° from c": 3.53}, "birefringence_at_long_wavelengths": 0.438, "birefringence_at_589_nm": 0.816, "abbe_number": null, "onset_of_direct_absorption_at_1_per_μm_eV": 1.79, "onset_above_band_gap_eV": 0.04, "onset_of_direct_absorption_at_10_per_μm_eV": 2.36, "direct_absorption_at_589_nm_per_μm": 4.5, "efficiency_of_an_ideal_solar_cell_0.5_μm_thick_by_direct_absorption_percent": 26.1}, "structure": {"cell": {"a": 6.521, "b": 6.429, "c": 6.501, "alpha": 60.07, "beta": 60.65, "gamma": 78.35}, "sites": [["Ba", "1a", 0, 0, 0], ["Cu", "1a", 0.3842, 0.7871, 0.3246], ["Cu", "1a", 0.6174, 0.2176, 0.5267], ["Sn", "1a", 0.4935, 0.4871, 1.0019], ["Se", "1a", 0.1437, 0.4969, 0.4133], ["Se", "1a", 0.4964, 0.8526, 0.582], ["Se", "1a", 0.8414, 0.4907, 0.0769], ["S", "1a", 0.4998, 0.1378, 0.9413]], "relaxed_in": "r²SCAN+rVV10", "starting_structure": "a calculated one from the Open Quantum Materials Database"}, "ground_state": {"method": "r²SCAN+rVV10", "program": "dft", "energy_above_hull_meV_per_atom": 35, "magnetic_order": "none"}, "notes_on_the_results": {"notes": ["Every transition is moved up by 0.77 eV, which makes the least direct gap 1.75 eV, as in HSE06. That is also its band gap.", "The transition across r²SCAN+rVV10's least direct gap, at Γ, is allowed: its Kane energy 2|p|²/m is 1.53 eV, as a mean over polarisations.", "Some polarisation reaches 1 per μm at 1.75 eV, and at 2.25 eV all of them do, a spread of 0.51 eV. The first polarisation lies at 6° from c and the last at 39° from a, 90° apart.", "Up to 9 eV, the mean ε₂, smoothed, has peaks of 6.2 at 2.7 eV, 7.5 at 5.2 eV and 8.1 at 6.7 eV.", "Light of 589 nm lies above the direct gap, so the index there is the real part of a complex one, which we haven't tested and which can change fast with the wavelength. The mean index rises by 0.1746 from 656 to 486 nm, for an Abbe number of 12.5, which doesn't count, since the crystal absorbs at or near those wavelengths.", "Sunlight (AM1.5G) offers 21.1 mA/cm² above the band gap of 1.75 eV, of which a film 500 nm thick on a mirror, with no reflection at its front, absorbs 19.6. With only the radiative loss of a perfect absorber with that gap, a film's efficiency would be 26.1%.", "The remaining notes are on the crystal's structure and ground state.", "The crystal's relaxation moved far from the starting structure."]}, "run_times": {"this_property": ["HSE06 single point with band energies (8 atoms, 80 k-points, bands at 4 k-points): 56 s on 16 vCPUs (AMD EPYC).", "r²SCAN+rVV10 single point with independent-particle optics, 2 runs (8 atoms, 180 k-points): 36 s (1 k-point for the optics, 18 empty bands) and 3.2 min (43 empty bands) on 16 vCPUs (AMD EPYC).", "Together these used 75 vCPU-minutes."]}}